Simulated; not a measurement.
{"formula": "SrCuSn2", "space_group": "Cmcm", "property": "electron–phonon coupling and superconductivity", "method": {"name": "Harmonic phonons and their coupling to the electrons by linear response in PBEsol, with spin–orbit coupling, and then the isotropic Eliashberg equations, with an assumed μ* of 0.13, the conventional value (arXiv:cond-mat/9604124), which we take at the phonons' root mean square energy", "program": "dft", "known_error": "In our tests on 11 heavy superconductors it gave 0.4 to 3.4 times the measured transition temperatures, and typically 0.8 times."}, "notes": ["The mesh of phonons stands for a supercell 12 Å wide. The electrons' smearing of 0.4 eV, with which the phonons were calculated, can hide a weak charge-density wave. For the sums over the Fermi surface, the phonons and their coupling were interpolated onto a much denser mesh.", "Our own script gets the gap at 0 K, which is Δ and not 2Δ, from the isotropic transition by Mitrović's fit, the coherence length from that gap, and the penetration depth from λ and the plasma energy, as means over directions for a crystal without defects.", "It's in PBEsol since we don't run r²SCAN's linear response with spin–orbit coupling."], "caution": "Some of these results are doubtful; see the notes after them.", "values": {"electron_phonon_coupling_lambda": 0.52, "lambda_by_the_element_that_moves": {"Sr": 0.1, "Cu": 0.07, "Sn": 0.34}, "three_lowest_branches_share_of_lambda_percent": 49, "most_strongly_coupled_share_of_the_zone_that_gives_half_of_lambda_percent": 36, "superconducting_temperature_K": 0.6, "superconducting_temperature_at_other_mu_star_K": {"0.10": 1.0, "0.16": 0.32}, "superconducting_temperature_anisotropic_K": 0.87, "superconducting_temperature_by_mcmillans_formula_K": 0.71, "superconducting_temperature_by_allen_and_dynes_formula_K": 0.73, "superconducting_gap_meV": 0.092, "london_penetration_depth_nm": 55, "coherence_length_nm": 1100, "sommerfeld_coefficient_with_phonon_enhancement_mJ_per_K2_per_mol_of_formula_units": 5.0, "states_of_both_spins_at_fermi_level_per_eV_per_atom": 0.35, "plasma_energy_eV": 4.4, "root_mean_square_fermi_speed_1e6_m_per_s": 0.72, "coupling_weighted_logarithmic_mean_phonon_energy_meV": 7.2, "coupling_weighted_root_mean_square_phonon_energy_meV": 10, "lambda_times_mean_square_phonon_energy_meV2": 51, "phonon_energy_below_which_half_of_lambda_lies_meV": 7.2, "highest_phonon_energy_meV": 26}, "structure": {"cell": {"a": 4.616, "b": 19.429, "c": 4.543}, "sites": [["Sr", "4c", 0, 0.1084, 0.25], ["Cu", "4c", 0, 0.3244, 0.25], ["Sn", "4c", 0, 0.4566, 0.25], ["Sn", "4c", 0, 0.7496, 0.25]], "relaxed_in": "r²SCAN", "starting_structure": "a measured one from the Crystallography Open Database"}, "ground_state": {"method": "r²SCAN", "program": "dft", "energy_above_hull_meV_per_atom": 0, "magnetic_order": "none"}, "notes_on_the_results": {"notes": ["The values aren't for the structure given, but for the one to which it relaxes again in PBEsol without spin–orbit coupling, where its volume is 2.8% smaller.", "The anisotropic transition temperature is from equations that let the gap vary over the Fermi surface, and follow the density of states away from the Fermi level. At a quarter of that temperature, the middle 90% of the states at the Fermi level have gaps of 0.057 to 0.176 meV, a spread of 111% of their mean. With a transition under 1 K, that spread is unsure, and isn't among the values.", "With an eighth of the points on the mesh for the Fermi surface, λ comes out within 1%, and the transition within 0.1 K. The full mesh's density of states is within 3% of the converged one. The phonons' own mesh wasn't refined. The phonons were calculated directly at none of the wavevectors that would double the primitive cell, so an instability there could be missed."]}, "run_times": {"this_property": ["PBEsol single point, 2 runs (8 atoms): 6 s (48 k-points) and 19 s (448 k-points) on 4 vCPUs (AMD EPYC).", "PBEsol relaxation (8 atoms, 196 k-points, 6 steps): 19 s on 4 vCPUs (AMD EPYC).", "PBEsol+SOC DFPT electron–phonon coupling with its ground state, Boltzmann resistivity and Eliashberg equations (8 atoms, 243 k-points, 9-point q-mesh, 4,608-point fine k- and q-mesh): 80 min on 60 vCPUs (Intel Xeon).", "Together these used 80 vCPU-hours."]}}